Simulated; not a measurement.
{"formula": "Y2NiIrAl4", "space_group": "Amm2", "property": "Bader charges", "method": {"name": "r²SCAN, with Bader's analysis of the density", "program": "our DFT code", "known_error": "In our tests on over 100 crystals, our DFT code's and VASP's mean charges of an element differed by 0.01 e in the median, and by about 0.3 e at most, in perchlorates, where our DFT code's match a calculation with all the electrons."}, "notes": ["Sites are numbered by element in the order of the structure's list, and are given only where an element's atoms differ by 0.05 e or more.", "A Bader charge is not an oxidation state: in a salt it's usually smaller, and in an alloy it also counts how the atoms share the space.", "Our own script averages the atoms' charges, and gives any maximum of the density on a bond between two like atoms of a non-metal or metalloid to those atoms.", "Electrons between the atoms, as in an electride, count as an atom's unless the density has a maximum there.", "The values leave out spin–orbit coupling."], "values": {"mean_charges_e": {"Y": 1.64, "Ni": -3.06, "Ir": -4.35, "Al": 1.03}, "charges_of_unlike_sites_e": {"Y1": 1.6, "Y2": 1.69, "Al1": 0.91, "Al2": 1.15}, "mean_basin_volumes_Å3": {"Y": 15.9, "Ni": 27.0, "Ir": 37.0, "Al": 12.8}}, "structure": {"cell": {"a": 6.984, "b": 4.091, "c": 10.301}, "sites": [["Y", "2a", 0, 0, 0], ["Y", "2b", 0.5, 0, 0.1241], ["Ni", "2a", 0, 0, 0.2754], ["Ir", "2b", 0.5, 0, 0.8457], ["Al", "4c", 0.1879, 0, 0.7187], ["Al", "4c", 0.2981, 0, 0.4]], "relaxed_in": "r²SCAN", "starting_structure": "a calculated one from the Open Quantum Materials Database"}, "ground_state": {"method": "r²SCAN", "program": "our DFT code", "energy_above_hull_meV_per_atom": 21, "magnetic_order": "none"}, "run_times": {"this_property": ["Our DFT code, r²SCAN single point with Bader charges (8 atoms, 600 k-points): 45 s on 4 vCPUs (AMD EPYC)."]}}